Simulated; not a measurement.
{"formula": "Np2Be4AlSi3", "space_group": "P-4m2", "property": "Bader charges", "method": {"name": "r²SCAN, with Bader's analysis of the density", "program": "our DFT code", "known_error": "In our tests on over 100 crystals, our DFT code's and VASP's mean charges of an element differed by 0.01 e in the median, and by about 0.3 e at most, in perchlorates, where our DFT code's match a calculation with all the electrons."}, "notes": ["Sites are numbered by element in the order of the structure's list, and are given only where an element's atoms differ by 0.05 e or more.", "A Bader charge is not an oxidation state: in a salt it's usually smaller, and in an alloy it also counts how the atoms share the space.", "Our own script averages the atoms' charges, and gives any maximum of the density on a bond between two like atoms of a non-metal or metalloid to those atoms.", "Electrons between the atoms, as in an electride, count as an atom's unless the density has a maximum there.", "The values leave out spin–orbit coupling.", "The remaining notes are on the crystal's structure and ground state.", "A partly filled 5f shell has several states in r²SCAN, and a calculation can end in one that is up to 0.1 eV per atom above the lowest, with another gap and another ranking of the magnetic orders. In our tests, r²SCAN's volumes for metals with moments on uranium, plutonium or americium ran from 6% too small to 15% too large.", "The ground state's moments on neptunium are the spins alone, without the orbital moments that spin–orbit coupling brings. The real moments on neptunium, and their order, may be quite different, and in many such metals they vanish.", "DFT can miss strong correlation in the 5f bands of neptunium, so the real states at the Fermi level may be quite different.", "r²SCAN can give a metal moments that are too large, or that the real one lacks, and can choose the wrong order."], "values": {"mean_charges_e": {"Np": 1.25, "Be": 1.25, "Al": -0.2, "Si": -2.44}, "charges_of_unlike_sites_e": {"Be1": 1.38, "Be2": 1.38, "Be3": 1.12, "Si1": -2.21, "Si2": -2.55}, "mean_basin_volumes_Å3": {"Np": 20.3, "Be": 3.6, "Al": 15.6, "Si": 25.4}}, "structure": {"cell": {"a": 3.915, "c": 9.585}, "sites": [["Np", "2g", 0, 0.5, 0.2448], ["Be", "1a", 0, 0, 0], ["Be", "1b", 0.5, 0.5, 0], ["Be", "2g", 0, 0.5, 0.638], ["Al", "1c", 0.5, 0.5, 0.5], ["Si", "1d", 0, 0, 0.5], ["Si", "2g", 0, 0.5, 0.8711]], "relaxed_in": "r²SCAN", "starting_structure": "a calculated one from the Alexandria database"}, "ground_state": {"method": "r²SCAN", "program": "our DFT code", "energy_above_hull_meV_per_atom": 4, "magnetic_order": "ferromagnetic"}, "run_times": {"this_property": ["Our DFT code, r²SCAN single point with Bader charges (10 atoms, 600 k-points, spin-polarised): 2.2 min on 4 vCPUs (Intel Xeon)."]}}